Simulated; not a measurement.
{"formula": "Rb2Sn2BiAs", "space_group": "P3m1", "property": "band gap", "method": {"name": "HSE06, without phonons or spin–orbit coupling, but for the values that name the coupling", "program": "dft", "known_error": "In our tests on 27 semiconductors to which it gave under 1 eV, HSE06 missed the measured gap by 0.2 eV on average."}, "notes": ["The change that spin–orbit coupling makes to the gap is from HSE06 made self-consistent with it.", "In our tests on 16 gaps under 4 eV, HSE06 with the coupling was 0.2 eV narrower than measured on average, and it can be 1 eV narrower in an ionic crystal."], "caution": "Some of these results are doubtful; see the notes after them.", "structure": {"cell": {"a": 4.348, "c": 13.376}, "sites": [["Rb", "1a", 0, 0, 0], ["Rb", "1b", "1/3", "2/3", 0.4766], ["Sn", "1c", "2/3", "1/3", 0.2691], ["Sn", "1c", "2/3", "1/3", 0.7905], ["Bi", "1a", 0, 0, 0.6769], ["As", "1b", "1/3", "2/3", 0.1766]], "relaxed_in": "r²SCAN+rVV10", "starting_structure": "a calculated one from the Open Quantum Materials Database"}, "values": {"band_gap_eV": 0.27, "gap_type": "direct", "valence_top_at": "Γ", "conduction_bottom_at": "Γ", "least_direct_gap_eV": 0.27, "band_gap_with_spin_orbit_eV": 0.0}, "ground_state": {"method": "r²SCAN+rVV10", "program": "dft", "energy_above_hull_meV_per_atom": 24, "band_gap_eV": 0.22, "band_gap_with_spin_orbit_eV": 0.0, "magnetic_order": "none"}, "notes_on_the_results": {"notes": ["With the coupling, any gap is under 0.05 eV."]}, "run_times": {"this_property": ["HSE06 single point with band energies, 3 runs (6 atoms, 72 k-points): from 10 s (bands at 1 k-point) to 35 s (bands at 4 k-points) on 16 vCPUs, summing to 60 s.", "HSE06+SOC single point (6 atoms, 72 k-points): 63 s on 16 vCPUs (AMD EPYC).", "Together these used 33 vCPU-minutes."]}}